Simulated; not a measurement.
{"formula": "Zn3Se2S", "space_group": "Cc", "property": "point defect", "of": {"defect": "Gd on Zn's site", "site": ["Zn", "4a", 0, 0.0775, 0]}, "method": {"name": "HSE06 supercell at one k-point, with the atoms held where r²SCAN left them after a search in PBEsol, and corrected for its size, with the 4f electrons of Gd held in the core, as many as Gd³⁺ has", "program": "VASP 6.6.1, with our DFT code for the band gap and the permittivities, and pydefect 0.10.1 for the correction", "known_error": "This sort of defect wasn't checked systematically, but donors' levels deeper than 0.1 eV were 0.3 eV from measured ones on average, and anion vacancies' 0.5 eV; any level at which the 4f shell of Gd gains or loses an electron is missing, and so is any charge that needs one."}, "notes": ["Charges from +1 to −1 were calculated, in a supercell of 48 atoms whose images lie 10.4 Å apart. There, at one mean-value k-point, away from Γ, VASP relaxed 15 defect structures with PBEsol, and then, with r²SCAN, the best at each charge that the defect held. A relaxation stops, often at its first step in the second functional, once it is predicted to gain under 4 meV more in the first or 8 meV in the second, and that gain is counted. One that runs out of steps may have up to 50 meV left. The size correction (after Kumagai and Oba) uses a static permittivity of 9.2. Of three sites it is on the one that is lowest at a charge of +1, by 0.15 and 0.20 eV in PBEsol. Its other charges were started only there, and on another site its levels may differ.", "The 4f electrons of Gd are held in the core, so any band edge, level or trapping that they would bring is left out.", "Only the nearest neighbours are listed, so longer bonds may be left out.", "The remaining notes are on the crystal's structure and ground state.", "The gap in r²SCAN is typically 20 to 30% too narrow, by our tests."], "caution": "Some of these results are doubtful; see the notes after them.", "structure": {"cell": {"a": 6.825, "b": 11.823, "c": 6.822, "beta": 109.44}, "sites": [["Zn", "4a", 0, 0.0775, 0], ["Zn", "4a", 0.0034, 0.2432, 0.513], ["Zn", "4a", 0.0186, 0.4165, 0.0135], ["Se", "4a", 0.3817, 0.084, 0.1335], ["Se", "4a", 0.3826, 0.2521, 0.6334], ["S", "4a", 0.3823, 0.4187, 0.1342]], "relaxed_in": "r²SCAN", "starting_structure": "a calculated one from the Alexandria database"}, "values": {"host_band_gap_eV": 2.67, "stable_charges": [1, 0], "transition_levels": [{"charges": "+1/0", "above_valence_band_eV": 2.65, "below_conduction_band_eV": 0.03, "kind": "shallow donor"}]}, "ground_state": {"method": "r²SCAN", "program": "our DFT code", "energy_above_hull_meV_per_atom": 5, "magnetic_order": "none"}, "notes_on_the_results": {"notes": ["VASP then ran HSE06 on two of the defect's structures and on the perfect cell, with the atoms held. Those are the states that were stable in r²SCAN or might become so, and the hybrid hasn't tested any other charge. The valence-band top is the perfect cell's highest level, moved by r²SCAN's step from its k-point to the true top, and the gap of 2.7 eV is HSE06's by our DFT code.", "As the Fermi level rises through the gap, the defect's charge goes from +1 to 0. (+1/0) is shallow: no deeper state of its electron was found, and a hydrogen-like model with a calculated band mass of 0.16 free-electron masses binds it by roughly 0.025 eV. No negative state was found to be stable in the gap.", "Counting from the valence-band top, the study from r²SCAN's energies, in the same gap, has (+1/0) shallow, about 0.025 eV from the conduction-band bottom by a hydrogen-like model.", "At a charge of +1, it has 2 S at 2.60 Å and 2 Se at 2.72 Å, where Zn had 2 S at 2.35 Å and 2 Se at 2.46 Å.", "A shallow level's depth isn't the hybrid's own, since the model takes its mass and permittivity from the study in r²SCAN. HSE06 often makes so wide a gap too narrow, by a few tenths of an eV or, in the widest, by over 2 eV, so levels may lie further from one edge or both than is given, and one just inside the true gap may be missed."]}, "run_times": {"this_property": ["Our DFT code, r²SCAN single point (12 atoms, 36 k-points): 8 s on 4 vCPUs (AMD EPYC 9R45).", "Our DFT code, HSE06 single point with band energies (12 atoms, 36 k-points, bands at 1 k-point): 87 s on 16 vCPUs (AMD EPYC).", "Our DFT code, r²SCAN single point with band energies (12 atoms, 80 k-points, bands at 4 k-points): 19 s on 4 vCPUs (Intel Xeon).", "Our DFT code, r²SCAN DFPT Γ-point phonons, permittivity and Born charges with their ground state (12 atoms, 4×4×4 k-mesh, 6×6×6 k-mesh for the density and further k-points of its own for the field's response): 2.6 min on 16 vCPUs (AMD EPYC).", "pydefect, finite-size charge corrections, 18 runs: 2 to 3 s each on 4 vCPUs, summing to 42 s.", "Its runs, timed or not, include those on the perfect crystal, and the semilocal search for the defect's structures."]}}